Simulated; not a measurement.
{"material": "amorphous SiO₂/largely crystalline HfO₂ with an oxide layer of Al, at 3.6×10¹⁴ cations/cm²", "family": "thinner and thicker dipole layers between amorphous silica and largely crystalline hafnia", "design": {"dopant": "Al", "codopant": null, "share": 50, "cations": 4}, "added_cations_1e14_per_cm2": {"Al": 3.63}, "method": "Learned potentials made this structure. NEP89 quenched the two films, and PET-MAD relaxed them, and then, with every mass set to 25 u, melted the middle of the stack at 5000 K, held it at 3200 K for 4.5 ps, cooled it to 1400 K in 9 ps and then to 100 K, and relaxed it. r²SCAN at 500 eV (PAW, Γ point, dipole correction) then relaxed it for up to 12 steps, towards 0.12 eV/Å. Atoms tagged 0 stayed where the potentials put them, and those tagged 2 moved as one body. The undoped stacks' and crystalline oxides' values were calculated beforehand in the DFT code, with the same PAW files. A threshold shift is the vacuum step of a blank, which is the same stack with a layer of HfO₂, less this stack's. The blank's layer has as many cations as this one. What HSE06 adds to the blank is taken from a blank with eight. No cell was tested for whether bonds still join the silica to the hafnia.", "check_against_measurements": "At this dose the method failed its check. With La, Al and Y, mean shifts from the blank were 0.165 V off, where predicting no shift gives 0.166, though the three came out in the measured order. From the stack with no layer, which wasn't the check's zero, they were 0.05 V off. The measured values were interpolated or scaled from other doses, and the other elements and quantities are unchecked at this one. Measured with Al alone, in other stacks: +40 mV for each 10¹⁴/cm² (Suarez-Segovia et al., IEEE Electron Device Letters), and +0.12 V for 0.56 nm of its oxide (Zheng et al., IEEE Transactions on Electron Devices, 2022).", "limits": "There is no silicon channel, gate metal or fixed charge, and the layer was put at the interface by hand. The potentials have no explicit long-range electrostatics. PET-MAD's energies favour large dipoles more than r²SCAN's do, so it probably exaggerates differences between layers. The slab's free faces can set its gap. The melt's height is fixed by an assumed volume for each oxide, which the added thickness mostly repeats.", "note": "This is one small glass. Its step scatters from glass to glass by 0.6 to 1.2 V, depending on the layer, so only the mean of many is a prediction. A state's shares are as the DFT code divides it among the atoms, and another division would give other shares.", "zero_of_the_shifts": "The blank only adds HfO₂ to HfO₂, which should shift nothing, yet its vacuum step lies 0.21 ± 0.05 V from that of the stack with no layer, for an unknown cause. So the zero of these shifts is unsure by about that much, and those from the blank were mostly more negative than the measured ones.", "threshold_shift_of_all_cells_V": {"mean": 0.254, "standard_error": 0.081, "cells": 128, "mean_from_the_stack_with_no_layer": 0.468}, "r2SCAN": {"vacuum_step_hafnia_less_silica_eV": -0.224, "slab_gap_eV": 4.288, "highest_filled_state_shares": {"O": 0.95, "Si": 0.0, "Hf": 0.05, "Al": 0.0}, "lowest_empty_state_shares": {"O": 0.61, "Si": 0.37, "Hf": 0.01, "Al": 0.01}, "threshold_shift_V": -1.131, "largest_force_left_eV_per_angstrom": 0.326, "dopants": {"Al": {"effective_coordination_number": 3.95, "oxygen_bond_angstrom": 1.78, "share_of_its_oxygens_on_Si": 0.62, "share_of_its_oxygens_on_Hf": 0.38}}, "Si_O_Si_bridges": 44, "oxygens_on_one_Si": 8, "O_O_bonds": 0}, "structure_from_the_learned_potentials": {"cell_angstrom": [10.5, 10.5, 28.0], "elements": "O O O O O O Si Si O Si Si O Si Si O O O Si O O O O O Si O Si O O O O O O Si O O Si Si Si O Si O O O O Si O O O Si O O Si Si Si O Si O O O Si O Si O O O Si O O O Si O O O Hf O Hf O O Hf O O O O O Hf Hf O O O O O O Hf O Hf O O O O Hf O O O O O O Hf Hf Hf Hf O O Hf O O O Hf Hf O O O Hf O O O Hf Hf Hf O Hf O O O Hf Hf O O Hf O O O O O Hf O O Al O O Al O Al O Al", "tags": "0100101101011100000011111000011001011101100101010000111000100011111111112112211222121222121121121111222111121211222221222121222221211211121121111111111111", "positions_angstrom": [[6.141, 8.973, 7.586], [8.047, 3.329, 11.043], [9.391, 1.949, 9.346], [10.166, 5.298, 6.54], [0.891, 7.704, 10.146], [6.963, 2.756, 8.698], [8.337, 3.191, 9.465], [0.823, 8.074, 14.242], [1.742, 6.793, 5.768], [4.768, 8.719, 10.645], [8.683, 5.002, 7.146], [8.571, 0.231, 11.363], [8.529, 3.386, 12.574], [3.615, 8.092, 13.235], [5.403, 3.307, 6.741], [3.148, 7.397, 7.945], [1.824, 9.548, 8.269], [3.17, 6.574, 6.54], [3.683, 3.306, 8.718], [4.172, 9.455, 9.335], [5.027, 8.216, 14.004], [7.46, 9.306, 13.213], [9.078, 7.221, 11.436], [3.616, 3.614, 10.339], [4.805, 7.105, 10.432], [0.199, 6.823, 6.29], [8.494, 9.266, 6.862], [4.538, 7.1, 5.812], [6.724, 8.22, 5.291], [3.264, 2.436, 11.386], [0.398, 6.532, 14.474], [7.877, 6.436, 6.925], [0.592, 8.653, 8.856], [2.543, 4.845, 10.563], [10.077, 9.801, 9.339], [9.017, 0.408, 9.817], [0.175, 7.366, 11.539], [6.66, 8.177, 14.043], [7.638, 0.006, 9.1], [7.909, 6.289, 12.036], [5.108, 5.344, 17.094], [3.407, 5.007, 6.792], [8.854, 4.558, 8.72], [0.74, 5.84, 12.05], [5.357, 8.448, 6.229], [6.993, 6.804, 13.228], [4.016, 9.436, 6.571], [4.506, 2.516, 13.802], [8.147, 7.855, 6.08], [7.968, 3.675, 6.461], [6.979, 1.038, 6.753], [7.304, 10.127, 7.574], [3.104, 2.639, 13.045], [5.546, 5.701, 10.191], [6.292, 9.161, 10.927], [4.506, 4.257, 7.707], [0.11, 7.644, 7.692], [5.345, 5.358, 8.621], [7.184, 8.247, 15.542], [3.329, 9.028, 8.02], [9.567, 7.525, 5.312], [6.842, 2.643, 7.089], [4.969, 4.358, 10.909], [6.689, 0.744, 15.153], [3.77, 9.017, 11.901], [7.102, 10.191, 11.912], [2.456, 4.211, 13.154], [3.339, 5.355, 19.033], [7.059, 5.839, 10.751], [2.366, 5.402, 12.068], [3.246, 6.614, 12.619], [2.45, 8.417, 14.318], [10.323, 3.64, 22.707], [3.292, 9.325, 17.529], [10.051, 7.871, 18.263], [10.321, 10.33, 21.182], [5.071, 9.212, 20.895], [6.799, 5.355, 19.059], [5.099, 6.773, 18.516], [5.07, 6.49, 20.696], [5.072, 3.96, 20.886], [6.819, 3.64, 22.705], [6.84, 2.654, 18.95], [8.571, 9.215, 20.889], [5.065, 1.483, 18.598], [6.821, 5.078, 21.176], [10.324, 6.446, 22.647], [10.319, 1.196, 22.659], [8.163, 2.557, 16.8], [1.57, 9.21, 20.89], [10.217, 2.649, 18.51], [3.322, 7.859, 18.958], [1.57, 7.738, 22.279], [3.332, 2.64, 18.915], [3.383, 4.061, 17.469], [8.572, 3.965, 20.893], [1.668, 0.184, 17.094], [10.437, 8.996, 15.181], [6.995, 7.851, 18.355], [6.552, 9.426, 17.019], [5.079, 1.239, 20.698], [8.571, 6.492, 20.693], [3.318, 8.886, 22.709], [6.785, 0.095, 18.946], [1.678, 8.176, 17.084], [3.3, 0.12, 19.1], [6.777, 4.006, 17.467], [1.571, 2.491, 22.284], [8.568, 6.566, 18.588], [5.07, 7.739, 22.282], [0.077, 3.924, 15.07], [7.527, 2.808, 13.663], [10.323, 5.076, 21.176], [3.322, 6.443, 22.651], [1.576, 6.487, 20.693], [10.319, 8.887, 22.706], [3.321, 10.324, 21.181], [0.02, 9.487, 17.063], [6.82, 6.446, 22.65], [6.821, 8.888, 22.708], [8.572, 1.245, 20.698], [1.542, 1.551, 18.564], [1.573, 3.958, 20.889], [10.383, 5.385, 19.004], [3.322, 3.637, 22.706], [3.322, 5.076, 21.176], [8.57, 7.742, 22.278], [5.073, 2.492, 22.28], [3.324, 1.195, 22.65], [8.527, 1.387, 18.579], [1.567, 1.238, 20.701], [1.67, 5.385, 17.087], [4.883, 8.161, 17.022], [6.821, 10.33, 21.183], [0.012, 4.15, 17.125], [8.534, 10.444, 16.996], [8.569, 5.171, 17.106], [8.572, 2.492, 22.284], [5.077, 2.884, 17.067], [10.308, 0.146, 18.99], [6.826, 1.198, 22.658], [1.725, 2.91, 17.006], [9.891, 1.191, 15.04], [1.555, 6.762, 18.542], [8.736, 5.066, 12.834], [4.891, 0.137, 17.098], [8.294, 1.221, 15.608], [6.138, 0.888, 12.28], [10.114, 3.108, 12.791], [0.373, 2.295, 14.228], [0.548, 8.431, 12.654], [6.067, 1.726, 13.796], [1.937, 1.779, 13.707], [10.465, 5.038, 13.689]]}, "structure_after_r2SCAN": {"cell_angstrom": [10.5, 10.5, 28.0], "elements": "O O O O O O Si Si O Si Si O Si Si O O O Si O O O O O Si O Si O O O O O O Si O O Si Si Si O Si O O O O Si O O O Si O O Si Si Si O Si O O O Si O Si O O O Si O O O Si O O O Hf O Hf O O Hf O O O O O Hf Hf O O O O O O Hf O Hf O O O O Hf O O O O O O Hf Hf Hf Hf O O Hf O O O Hf Hf O O O Hf O O O Hf Hf Hf O Hf O O O Hf Hf O O Hf O O O O O Hf O O Al O O Al O Al O Al", "tags": "0100101101011100000011111000011001011101100101010000111000100011111111112112211222121222121121121111222111121211222221222121222221211211121121111111111111", "positions_angstrom": [[6.141, 8.973, 7.586], [8.035, 3.369, 11.041], [9.391, 1.949, 9.346], [10.166, 5.298, 6.54], [0.877, 7.677, 10.116], [6.963, 2.756, 8.698], [8.336, 3.192, 9.467], [0.721, 8.469, 14.131], [1.742, 6.793, 5.768], [4.76, 8.743, 10.651], [8.683, 5.002, 7.146], [8.568, 0.241, 11.354], [8.608, 3.421, 12.547], [3.573, 8.203, 13.223], [5.403, 3.307, 6.741], [3.148, 7.397, 7.945], [1.824, 9.548, 8.269], [3.17, 6.574, 6.54], [3.683, 3.306, 8.718], [4.172, 9.455, 9.335], [4.992, 8.267, 13.976], [7.383, 9.43, 13.219], [9.045, 7.301, 11.472], [3.541, 3.668, 10.33], [4.76, 7.131, 10.424], [0.199, 6.823, 6.29], [8.494, 9.266, 6.862], [4.538, 7.1, 5.812], [6.724, 8.22, 5.291], [3.137, 2.51, 11.378], [0.093, 6.998, 14.428], [7.877, 6.436, 6.925], [0.592, 8.653, 8.856], [2.492, 4.936, 10.547], [10.077, 9.801, 9.339], [9.021, 0.409, 9.816], [0.142, 7.493, 11.524], [6.624, 8.326, 14.124], [7.638, 0.006, 9.1], [7.859, 6.393, 12.092], [4.951, 6.118, 16.923], [3.407, 5.007, 6.792], [8.854, 4.558, 8.72], [0.717, 5.987, 12.119], [5.357, 8.448, 6.229], [7.073, 6.922, 13.371], [4.016, 9.436, 6.571], [4.521, 2.676, 13.669], [8.147, 7.855, 6.08], [7.968, 3.675, 6.461], [6.979, 1.038, 6.753], [7.304, 10.127, 7.574], [3.061, 2.769, 13.037], [5.506, 5.73, 10.199], [6.289, 9.173, 10.923], [4.506, 4.257, 7.707], [0.11, 7.644, 7.692], [5.345, 5.358, 8.621], [7.074, 8.606, 15.616], [3.329, 9.028, 8.02], [9.567, 7.525, 5.312], [6.842, 2.643, 7.089], [4.904, 4.395, 10.905], [6.621, 0.974, 15.061], [3.763, 9.11, 11.881], [7.079, 10.249, 11.878], [2.49, 4.342, 13.136], [3.168, 6.176, 18.853], [6.987, 5.908, 10.837], [2.341, 5.51, 12.055], [3.203, 6.73, 12.604], [2.375, 8.593, 14.238], [10.15, 4.467, 22.518], [3.135, 10.118, 17.368], [9.848, 8.667, 17.96], [10.148, 11.158, 20.992], [4.898, 10.039, 20.705], [6.637, 6.136, 18.86], [4.928, 7.559, 18.345], [4.898, 7.317, 20.506], [4.899, 4.788, 20.696], [6.646, 4.468, 22.515], [6.685, 3.445, 18.768], [8.398, 10.043, 20.7], [4.904, 2.271, 18.411], [6.648, 5.906, 20.986], [10.15, 7.274, 22.458], [10.146, 2.024, 22.469], [7.874, 3.183, 16.559], [1.397, 10.038, 20.701], [10.015, 3.445, 18.314], [3.146, 8.669, 18.787], [1.397, 8.565, 22.09], [3.182, 3.448, 18.76], [3.23, 4.858, 17.331], [8.399, 4.793, 20.704], [1.551, 1.001, 16.88], [10.387, 9.561, 14.905], [6.788, 8.636, 18.29], [6.396, 10.15, 16.846], [4.906, 2.067, 20.508], [8.398, 7.32, 20.503], [3.145, 9.714, 22.52], [6.599, 0.886, 18.766], [1.516, 9.006, 16.903], [3.122, 0.942, 18.916], [6.61, 4.767, 17.286], [1.398, 3.319, 22.094], [8.389, 7.378, 18.374], [4.897, 8.567, 22.092], [-0.045, 4.314, 14.956], [7.622, 2.8, 13.672], [10.15, 5.904, 20.986], [3.149, 7.271, 22.462], [1.402, 7.315, 20.504], [10.146, 9.715, 22.517], [3.148, 11.152, 20.992], [-0.13, 10.352, 16.717], [6.647, 7.274, 22.461], [6.648, 9.716, 22.518], [8.399, 2.072, 20.509], [1.383, 2.326, 18.389], [1.4, 4.786, 20.7], [10.214, 6.198, 18.815], [3.149, 4.465, 22.517], [3.149, 5.904, 20.987], [8.397, 8.57, 22.088], [4.9, 3.32, 22.091], [3.151, 2.023, 22.461], [8.349, 2.117, 18.387], [1.394, 2.065, 20.511], [1.5, 6.192, 16.907], [4.702, 8.926, 16.837], [6.648, 11.158, 20.993], [-0.138, 4.943, 17.017], [8.342, 11.088, 16.903], [8.425, 5.877, 16.92], [8.398, 3.32, 22.095], [4.901, 3.656, 16.878], [10.174, 0.952, 18.773], [6.652, 2.025, 22.469], [1.576, 3.706, 16.871], [9.879, 1.611, 15.28], [1.362, 7.598, 18.347], [8.709, 5.121, 12.808], [4.743, 0.908, 16.929], [8.137, 1.849, 15.416], [6.139, 0.999, 12.147], [10.135, 3.057, 12.735], [0.394, 2.621, 14.314], [0.551, 8.672, 12.494], [6.018, 1.84, 13.65], [1.938, 1.976, 13.844], [10.312, 5.479, 13.703]]}, "run_times": ["melt and quench of 2 cells with the learned potential PET-MAD, 64 runs (154 atoms): 1,910 to 7,190 s each on 4 vCPUs (AMD EPYC, Intel Xeon).", "r²SCAN relaxation, 128 runs (154 atoms): 103 to 840 s each on 16 vCPUs (AMD EPYC, Intel Xeon).", "HSE06 single point, 4 runs (154 atoms): 361 to 595 s each on 16 vCPUs (AMD EPYC)."]}